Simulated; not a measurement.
{"property": "XPS core-level shifts at a defect", "host": "rutile SnO₂", "formula": "SnO2", "space_group": "P4_2/mnm", "defect": "Bi on a site of Sn", "symbol": "Bi_Sn(+1)", "charge": 1, "series": ["Core-level shifts of the host's atoms around a guest on a site of Sn in rutile SnO₂"], "method": "Every value is calculated by DFT, and not measured, in the plane-wave PAW program VASP 6.6.1. The cell has 120 sites, on a lattice from r²SCAN in our DFT code, with one mean-value k-point, a cutoff of 410 eV and the PAW files Bi_d, O and Sn_d. The start is the lowest state of this charge in an earlier search of many sites, shapes and spins, in r²SCAN and HSE06. Its relaxation is in the meta-GGA r²SCAN, as a closed shell. That state's bonds, charges and core levels are used to choose at most three atoms, within 5.5 Å of the defect. On that structure, r²SCAN, the screened hybrid HSE06 and the GGA PBEsol give each one's binding energy as the difference of two total energies (ΔSCF), without and with a whole core hole. Its electron leaves the cell, the valence electrons relax, and the atoms and the other core electrons are held. The hole has no spin, and there is no spin–orbit coupling. Such an energy holds a constant of the PAW file, so only its shift is given, from a reference in the same supercell. Our own code aligns each cell with the perfect one by its far atoms' core levels, and takes out the potential of a charged defect's images, as Kumagai and Oba's point charges (Phys. Rev. B 89, 195205) in the crystal's calculated static permittivity. Bader charges are from critic2, with the smooth valence density summed in the whole density's basins, so they can differ from all-electron ones. The warm-ups start from neutral atoms' density, which in a charged cell draws a harmless warning from VASP's mixer (BRMIX).", "definitions": "A positive shift is to a higher binding energy. It's that between two peaks of one sample, with one Fermi level, in the limit of few defects. A defect that moves the Fermi level also moves all the peaks together, which isn't counted. A charged defect's own potential is counted, with no screening by free carriers or by a nearby defect of the other sign. The initial-state part is from the Kohn–Sham core level in the ground state, and the screening part is the rest, which is negative where the electrons screen the hole better than at the reference. The final state is the one that an SCF with a closed shell reached, and there are no satellites, widths or intensities. Few atoms lie beside a dilute defect, so a shift doesn't show that its peak could be seen. A small v is a vacancy.", "lab_check": "This method missed its lab check, whose mark was a mean miss of 25%. On 36 shifts of a host's atom with one or two known bonds changed, r²SCAN's mean miss was 0.63 eV, or 56% of the measured shifts' mean size (59% in HSE06 and 52% in PBEsol). Of the 34 that were measured at 0.3 eV or more, it gave 33 the right sign and 1 almost no shift, but it gave the smaller shift of Si–H in silicon the wrong sign. All are lines of O, C, Si, Ge or As, so no metal's line was checked, and none was measured at a lone defect in a bulk crystal. They are of the same bond at a surface, at an interface or in a film, where its strain, screening and charge differ. Our shift was too large in 13 of the 14 where our defect was charged (mostly O–H), and too small in 15 of the 22 where it was neutral. On 6 shifts between two forms of a guest, mostly in heavily doped or implanted samples, r²SCAN's mean miss was 2.55 eV (89%), with every sign right. Most of that miss is from two shifts in SiO₂ between forms of opposite charge, which it made about 2.5 times too large.", "known_error": "In our tests in r²SCAN, a cell about twice as large moved 35 shifts at 16 charged defects by a mean 0.02 eV (1.5% of their mean size) and at most 0.08, and 12 shifts at 6 neutral ones by a mean 0.04 eV (6%) and at most 0.15, at a deep defect in silicon. A cutoff of 600 eV with harder PAW files for the light elements moved 20 shifts by a mean 0.01 eV (0.7%). Like atoms' core levels in the perfect cells differ by up to 0.04 eV, and mostly by under 0.01, so a shift of under 0.1 eV means little. Searching 47 defects again, with three times the random moves, found a state that was over 0.1 eV lower at 5 of their 154 stable charges (3%), all in oxides.", "notes": ["Bi's own line isn't given, as this defect is the reference for Bi's other forms in this crystal."], "lines": [{"line": "O 1s", "atom": "O6", "which": "the O whose bonds the defect changes most, or one of several such, which is on or near a site of its own, 2.1 Å from the nearest part of the defect", "neighbours_in_r²SCAN": "2 Sn at 2.09 Å and 1 Bi at 2.10 Å", "Bader_charge_in_r²SCAN_e": -1.2, "against": "the line of O in the perfect crystal", "shift_eV": {"r²SCAN": 0.57, "HSE06": 0.62, "PBEsol": 0.54}, "agreement_between_methods": "The three methods agree on the sign. They span 0.08 eV, or 14% of their mean size.", "parts_in_r²SCAN_eV": {"initial_state": 0.88, "screening": -0.31}, "alignment_and_images_included_in_r²SCAN_eV": 0.34, "reference_sites_in_r²SCAN": [{"neighbours": "3 Sn at 2.06 to 2.07 Å", "Bader_charge_e": -1.29}]}, {"line": "Sn 3d", "atom": "Sn9", "which": "of the Sn at and around the defect, the one with the largest initial-state shift, which is on or near a site of its own, 3.2 Å from the nearest part of the defect", "neighbours_in_r²SCAN": "6 O at 2.05 to 2.09 Å", "Bader_charge_in_r²SCAN_e": 2.58, "against": "the line of Sn in the perfect crystal", "shift_eV": {"r²SCAN": 0.41, "HSE06": 0.42, "PBEsol": 0.39}, "agreement_between_methods": "The three methods agree on the sign. They span 0.03 eV, or 7% of their mean size.", "parts_in_r²SCAN_eV": {"initial_state": 0.43, "screening": -0.02}, "alignment_and_images_included_in_r²SCAN_eV": 0.32, "reference_sites_in_r²SCAN": [{"neighbours": "6 O at 2.06 to 2.07 Å", "Bader_charge_e": 2.58}]}], "structure_in_r²SCAN": {"shape": "One Bi lies on a 6-fold site of Sn, with 6 O at 2.08 to 2.10 Å.", "largest_force_eV_per_Å": 0.02, "triplet_above_the_closed_shell_at_this_structure_and_k_point_eV": 2.12, "nearest_and_most_shifted_atoms": {"columns": "atom, x, y and z (Å from the defect's middle), Bader charge (e), and initial-state shift (eV; O 1s and Sn 3d) from its own site in the perfect crystal, or for one of the defect's own atoms from its reference", "rows": ["Bi1 0.000 0.000 0.000 +2.64 –", "O2 1.470 1.475 0.000 -1.21 +0.84", "O3 -1.470 -1.475 0.000 -1.21 +0.84", "O4 -0.938 0.934 1.629 -1.20 +0.88", "O5 0.939 -0.934 -1.629 -1.20 +0.88", "O6 0.939 -0.934 1.629 -1.20 +0.88", "O7 -0.939 0.934 -1.629 -1.20 +0.88", "Sn8 0.000 0.000 -3.240 +2.58 +0.43", "Sn9 0.000 0.000 3.240 +2.58 +0.43", "O10 1.451 -3.288 0.000 -1.28 +0.34", "O11 -1.451 3.288 0.000 -1.28 +0.34", "O12 -3.293 1.443 0.000 -1.28 +0.35", "O13 3.293 -1.443 0.000 -1.28 +0.35", "Sn14 2.401 2.409 -1.620 +2.58 +0.34", "Sn15 -2.401 -2.409 -1.620 +2.58 +0.34", "Sn16 2.401 2.409 1.621 +2.58 +0.34"]}, "primitive_cell_Å": ["0.0000 0.0000 3.2007", "4.7596 0.0000 0.0000", "0.0000 4.7596 0.0000"], "supercell_matrix": [[-2, 2, -1], [2, -1, -2], [-2, -2, 1]], "nearest_image_Å": 12.4}, "run_times": ["r²SCAN relaxation in VASP, with core levels and a triplet's single point (120 atoms): 368 s on 16 vCPUs (AMD EPYC).", "r²SCAN relaxation of the perfect cell in VASP, with core levels (120 atoms): 275 s on 16 vCPUs (AMD EPYC).", "r²SCAN single point in VASP, and its Bader charges in critic2, 2 runs (120 atoms): 169 to 260 s each on 16 vCPUs (AMD EPYC).", "r²SCAN single points without a core hole and with each, in VASP, from a semilocal warm-up, 3 runs (120 atoms): 376 to 594 s each on 16 vCPUs (AMD EPYC).", "HSE06 single point without a core hole, in VASP, from a semilocal warm-up, 2 runs (120 atoms): 693 to 902 s each on 16 vCPUs (AMD EPYC).", "HSE06 single point with a core hole, in VASP, from a semilocal warm-up, 4 runs (120 atoms): 572 to 1,626 s each on 16 vCPUs (AMD EPYC).", "PBEsol single points without a core hole and with each, in VASP, from a semilocal warm-up, 3 runs (120 atoms): 220 to 380 s each on 16 vCPUs (AMD EPYC).", "PBEsol single point without a core hole, in VASP, from a semilocal warm-up (120 atoms): 95 s on 16 vCPUs (Intel Xeon)."]}